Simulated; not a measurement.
{"formula": "YCrGeO5", "space_group": "Pbam", "property": "orbital make-up of the electronic states", "method": {"name": "r²SCAN+U (U = 1 eV on Cr), with Löwdin's projections of the states", "program": "our DFT code", "known_error": "In our tests on eleven compounds of Cr to Ni, VASP's U, which acts on other orbitals than our DFT code's, gave the d states 1 to 9 points more of the valence edge, in one made the lowest empty state another band's, and moved the d states' centre up by up to 0.4 eV and the anion's p down by up to 0.6 in the five where those were compared, while another choice of orbitals often changes a share by 10 to 60% of itself."}, "notes": ["Our DFT code projects the states on free atoms' orbitals, made orthogonal by Löwdin's method, and our own script averages over energy, so counts and shares are approximate.", "A shell's centre is the mean energy of the middle 80% of its filled states, over all its element's atoms, and its marks are the means around their 10% and 90% points. Its count includes its share of the bonds, so a formally empty shell has one too.", "What a shell has below the lowest energy that is counted, as in the 2s bands of N, O and F, is left out, so its count can be short.", "Energies are from the valence-band top, and states are counted down to −12 eV, or −17 for Ge 4s. A shell may have gaps between its marks, so its centre is a mean and needn't be a level. Weight in a distant band can pull a mark far out, and the centre too.", "The U lowers the filled states of the shell that it acts on and raises the empty ones, so these figures depend on its size.", "The shares of the highest filled and the lowest empty state are means over any states that are degenerate with them. Those within 0.3 eV can differ, since a flatter band nearby can outweigh that state.", "The rest of the states lies in shells that aren't named, such as most elements' outer s, or in no orbital, as between the atoms. Most metals' empty p shells aren't projected on, so their neighbours' counts and shares take in part of that weight.", "The d shell of Y is wide enough to take in part of the neighbours' states, so its weight in the filled states can be too high.", "The remaining notes are on the crystal's structure and ground state.", "In our tests on oxides, the gap in r²SCAN with a U missed measured ones by 0.5 eV on average, and was about as often too wide as too narrow.", "r²SCAN+U can choose the wrong magnetic order, or give one to a crystal that really has none."], "values": {"filled_shells": {"Y 4d": {"electrons_per_atom": 1.1, "centre_eV": -3.82, "lower_mark_eV": -6.1, "upper_mark_eV": -2.2}, "Cr 3d": {"electrons_per_atom": 4.1, "centre_eV": -2.03, "lower_mark_eV": -5.3, "upper_mark_eV": -0.1}, "Ge 4s": {"electrons_per_atom": 0.6, "centre_eV": -8.49, "lower_mark_eV": -9.0, "upper_mark_eV": -6.1}, "Ge 4p": {"electrons_per_atom": 0.9, "centre_eV": -5.54, "lower_mark_eV": -6.5, "upper_mark_eV": -3.2}, "O 2p": {"electrons_per_atom": 5.0, "centre_eV": -3.54, "lower_mark_eV": -6.3, "upper_mark_eV": -1.6}}, "shares_within_0.3_eV_of_the_valence_band_top_percent": {"Cr 3d": 63, "O 2p": 32, "Y 4d": 1, "Ge 4p": 1, "the rest": 3}, "shares_within_0.3_eV_of_the_conduction_band_bottom_percent": {"Cr 3d": 51, "O 2p": 14, "Ge 4s": 12, "Y 4d": 5, "Ge 4p": 2, "the rest": 16}, "shares_of_the_highest_filled_state_percent": {"Cr 3d": 61, "O 2p": 35, "Y 4d": 1, "the rest": 2}, "shares_of_the_lowest_empty_state_percent": {"Cr 3d": 56, "Ge 4s": 14, "O 2p": 12, "Y 4d": 2, "the rest": 16}}, "structure": {"cell": {"a": 7.365, "b": 8.424, "c": 5.688}, "sites": [["Y", "4g", 0.1447, 0.3259, 0], ["Cr", "4e", 0, 0, 0.2522], ["Ge", "4h", 0.1136, 0.644, 0.5], ["O", "4f", 0, 0.5, 0.2872], ["O", "4g", 0.1693, 0.0556, 0], ["O", "4h", 0.1622, 0.0768, 0.5], ["O", "8i", 0.1056, 0.783, 0.252]], "relaxed_in": "r²SCAN+U (U = 1 eV on Cr)", "starting_structure": "a calculated one from the Materials Project"}, "ground_state": {"method": "r²SCAN+U", "program": "our DFT code", "energy_above_hull_meV_per_atom": 0, "magnetic_order": "antiferromagnetic"}, "run_times": {"this_property": ["Our DFT code, r²SCAN+U single point with density of states (32 atoms, 60 k-points, 560-point k-mesh for the density of states, spin-polarised): 3.9 min on 16 vCPUs (AMD EPYC)."]}}